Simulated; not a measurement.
{"formula": "Pd4Al3Si", "space_group": "R3", "property": "relaxed structure and formation energy", "method": {"name": "r²SCAN", "program": "dft", "known_error": "On alloys and other crystals with few anions or none in our tests, it missed measured formation enthalpies by 0.05 eV per atom and volumes by 1.5% on average. Its competing phases and elements may have used one too. Put on one zero, their energies agreed within 0.13 meV per atom in nine of ten, but about one magnetic run in fifty ended in another state."}, "notes": ["A learned potential took the relaxation's first steps, and DFT finished it. No distortion of lower symmetry was looked for, except any that an order of spins or orbitals brings, so the crystal may be unstable against one.", "The hull is built from a list of measured and predicted phases of these elements, in the same method. Most of those were relaxed by a learned potential and then loosely by DFT, which in a few left the potential's cell as it was.", "In our tests the cohesive energies of 22 transition metals missed by 0.4 eV per atom on average, and a compound carries its elements' errors in proportion.", "The states at the Fermi level are averaged over about 0.1 eV.", "A label such as Pd1 counts that element's sites, in the structure's order.", "The formation energy is relative to fcc Pd (ferromagnetic in r²SCAN, unlike the real metal; the moments lower that metal by about 10 meV per Pd atom), fcc Al and diamond Si.", "Our list of phases has no other structure of this formula, so none was compared.", "The relaxed crystal is itself among the listed phases, one from the Materials Project."], "values": {"formation_energy_eV_per_atom": -0.82, "energy_above_hull_meV_per_atom": 3, "cohesive_energy_eV_per_atom": 4.8, "band_gap_eV": 0.0, "states_at_fermi_level_per_eV_per_atom": 0.2, "unenhanced_sommerfeld_coefficient_mJ_per_K2_per_mol_of_atoms": 0.46, "density_g_per_cm3": 7.81, "volume_Å3_per_atom": 14.22, "magnetic_order": "none", "dimensions_of_bonding": 3, "is_polar": true, "nearest_neighbours_Å": {"Pd–Si": 2.47, "Pd–Al": 2.57}, "neighbours": {"Pd1": "1 Si at 2.47 Å, 6 Al (3 at 2.59 and 3 at 2.62 Å) and 6 Pd (3 at 2.94 and 3 at 3.06 Å)", "Pd2": "2 Si at 2.52 and 2.66 Å, 5 Al at 2.57 to 2.64 Å and 6 Pd at 2.94 to 3.06 Å", "Al": "7 Pd at 2.57 to 2.64 Å, 4 Al (2 at 2.96 and 2 at 2.99 Å) and 2 Si at 3.00 and 3.03 Å", "Si": "7 Pd (1 at 2.47, 3 at 2.52 and 3 at 2.66 Å) and 6 Al (3 at 3.00 and 3 at 3.03 Å)"}, "lowest_mixture_of_other_formulas": [{"formula": "PdAl", "space_group": "P2_13", "share_of_atoms": 0.75, "formation_energy_eV_per_atom": -0.926, "structure_is_from": "the Materials Project"}, {"formula": "Pd2Si", "space_group": "P-62m", "share_of_atoms": 0.188, "formation_energy_eV_per_atom": -0.683, "structure_is_from": "the Materials Project"}, {"formula": "Si", "share_of_atoms": 0.062}], "energy_above_that_mixture_meV_per_atom": 3}, "structure": {"cell": {"a": 6.891, "c": 8.297}, "sites": [["Pd", "3a", 0, 0, 0], ["Pd", "9b", 0.0349, 0.264, 0.479], ["Al", "9b", 0.1087, 0.7078, 0.9069], ["Si", "3a", 0, 0, 0.7019]], "relaxed_in": "r²SCAN", "before_relaxation": {"source": "a calculated one from the Materials Project", "space_group": "R3", "cell": {"a": 6.893, "c": 8.299}, "sites": [["Pd", "3a", 0, 0, 0], ["Pd", "9b", 0.0349, 0.2646, 0.4784], ["Al", "9b", 0.108, 0.7073, 0.9069], ["Si", "3a", 0, 0, 0.7016]]}}, "notes_on_the_results": {"notes": ["No lower state came from starting with parallel spins."]}, "run_times": {"relaxation_and_ground_state": ["The learned potential PET-MAD, first guess at the structure, which DFT may not use (8 atoms): 9 s on 4 vCPUs (AMD EPYC).", "r²SCAN single point, 5 runs (8 atoms): from 8 s (81 k-points, spin-polarised) to 28 s (864 k-points) on 4 vCPUs (Intel Xeon), summing to 63 s.", "r²SCAN relaxation (8 atoms, 432 k-points, 5 steps): 24 s on 4 vCPUs (Intel Xeon 6975P-C).", "r²SCAN single point with band energies (8 atoms, 432 k-points, bands at 342 k-points): 21 s on 4 vCPUs (AMD EPYC 9R45).", "Together these used 7.8 vCPU-minutes."]}}